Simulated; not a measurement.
{"formula": "SrBi2B4O10", "space_group": "P-1", "property": "orbital make-up of the electronic states", "method": {"name": "r²SCAN, with Löwdin's projections of the states", "program": "our DFT code", "known_error": "In our tests on 61 crystals, our DFT code and VASP agreed within 0.05 eV on a centre and 1 point on a share nine times in ten, but another choice of orbitals often changes a share by 10 to 60% of itself, and typically moves a centre by 0.1 eV, or by 0.3 for an early metal's d and 0.7 for a metal's p."}, "notes": ["Our DFT code projects the states on free atoms' orbitals, made orthogonal by Löwdin's method, and our own script averages over energy, so counts and shares are approximate.", "A shell's centre is the mean energy of the middle 80% of its filled states, over all its element's atoms, and its marks are the means around their 10% and 90% points. Its count includes its share of the bonds, so a formally empty shell has one too.", "What a shell has below the lowest energy that is counted, as in the 2s bands of N, O and F, is left out, so its count can be short.", "Energies are from the valence-band top, and states are counted down to −12 eV, or −17 for Bi 6s. A shell may have gaps between its marks, so its centre is a mean and needn't be a level. Weight in a distant band can pull a mark far out, and the centre too.", "The shares of the highest filled and the lowest empty state are means over any states that are degenerate with them. Those within 0.3 eV can differ, since a flatter band nearby can outweigh that state.", "The rest of the states lies in shells that aren't named, such as most elements' outer s, or in no orbital, as between the atoms. Most metals' empty p shells aren't projected on, so their neighbours' counts and shares take in part of that weight.", "The empty d shell of Sr is projected on for the shares, and not for the counts.", "The d shell of Sr is wide enough to take in part of the neighbours' states, so its weight in the filled states can be too high.", "These states are calculated without spin–orbit coupling, which would split Bi 6p.", "The remaining notes are on the crystal's structure and ground state.", "With spin–orbit coupling a gap in r²SCAN is usually too narrow, so it needn't be nearer the real one than the gap without."], "structure": {"cell": {"a": 6.814, "b": 6.896, "c": 9.823, "alpha": 96.16, "beta": 109.12, "gamma": 101.61}, "sites": [["Sr", "2i", 0.0344, 0.3488, 0.166], ["Bi", "2i", 0.2653, 0.8613, 0.3361], ["Bi", "2i", 0.3017, 0.4775, 0.5978], ["B", "2i", 0.1542, 0.8921, 0.6326], ["B", "2i", 0.2005, 0.1998, 0.8248], ["B", "2i", 0.3975, 0.7042, 0.073], ["B", "2i", 0.4136, 0.2498, 0.0956], ["O", "2i", 0.0595, 0.317, 0.7493], ["O", "2i", 0.0824, 0.6842, 0.6056], ["O", "2i", 0.1149, 0.985, 0.7516], ["O", "2i", 0.211, 0.6681, 0.0947], ["O", "2i", 0.2202, 0.2085, 0.982], ["O", "2i", 0.2513, 0.9941, 0.5517], ["O", "2i", 0.3553, 0.6073, 0.4142], ["O", "2i", 0.3964, 0.7269, 0.933], ["O", "2i", 0.4125, 0.2799, 0.8176], ["O", "2i", 0.4226, 0.2774, 0.2363]], "relaxed_in": "r²SCAN", "starting_structure": "a calculated one from the Materials Project"}, "values": {"filled_shells": {"Bi 6s": {"electrons_per_atom": 1.8, "centre_eV": -7.87, "lower_mark_eV": -9.8, "upper_mark_eV": -0.8}, "Bi 6p": {"electrons_per_atom": 1.3, "centre_eV": -3.39, "lower_mark_eV": -5.7, "upper_mark_eV": -1.0}, "B 2p": {"electrons_per_atom": 1.1, "centre_eV": -5.2, "lower_mark_eV": -7.9, "upper_mark_eV": -2.6}, "O 2p": {"electrons_per_atom": 5.0, "centre_eV": -3.04, "lower_mark_eV": -7.1, "upper_mark_eV": -0.9}}, "shares_within_0.3_eV_of_the_valence_band_top_percent": {"O 2p": 76, "Bi 6s": 14, "Bi 6p": 6, "B 2p": 1, "the rest": 2}, "shares_within_0.3_eV_of_the_conduction_band_bottom_percent": {"Bi 6p": 66, "O 2p": 12, "Sr 4d": 4, "B 2p": 2, "Bi 6s": 1, "the rest": 15}, "shares_of_the_highest_filled_state_percent": {"O 2p": 77, "Bi 6s": 16, "Bi 6p": 5, "the rest": 2}, "shares_of_the_lowest_empty_state_percent": {"Bi 6p": 65, "O 2p": 12, "Sr 4d": 4, "Bi 6s": 2, "B 2p": 2, "the rest": 16}}, "ground_state": {"method": "r²SCAN", "program": "our DFT code", "energy_above_hull_meV_per_atom": 0, "magnetic_order": "none"}, "notes_on_the_results": {"notes": ["The remaining notes are on the crystal's structure and ground state.", "Without spin–orbit coupling, a wide gap in r²SCAN of an oxide of Bi is typically within about 10% of the measured edge of absorption."]}, "run_times": {"this_property": ["Our DFT code, r²SCAN single point with density of states, 2 runs (34 atoms, 48 k-points, 486-point k-mesh for the density of states): 91 s to 1.7 min each on 16 vCPUs (AMD EPYC).", "Of these, the runs added for the analysis of the shells (methods run: r²SCAN) used 24 vCPU-minutes.", "Of these, the runs added for the analysis of the band edges (methods run: r²SCAN) used 28 vCPU-minutes.", "A calculation may also rest on runs that weren't added for it."]}}